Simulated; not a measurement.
{"formula": "Na4Er3YSe8", "space_group": "R-3m", "property": "band gap", "method": {"name": "HSE06, without phonons or spin–orbit coupling", "program": "our DFT code", "known_error": "In our tests on six semiconductors with 4f electrons in the core, HSE06's gap was narrower than the measured one, mostly an edge of absorption, by 0.35 eV on average and by up to 0.6."}, "notes": ["Whether the gap is direct is left open, since the calculated cell is nearly 4 copies of a smaller one, whose bands it folds together.", "Real 4f levels can lie within the gap, and absorb light below it.", "The remaining notes are on the crystal's structure and ground state.", "Er is calculated as trivalent, with its 4f electrons held in the core, so their moment and levels are left out. Its PAW file is pslibrary's, regenerated with an added f projector that was set by agreement with VASP."], "structure": {"cell": {"a": 8.155, "c": 20.59}, "sites": [["Na", "3a", 0, 0, 0], ["Na", "9e", 0.5, 0, 0], ["Er", "9d", 0.5, 0, 0.5], ["Y", "3b", 0, 0, 0.5], ["Se", "6c", 0, 0, 0.2434], ["Se", "18h", 0.1655, 0.8345, 0.0894]], "relaxed_in": "r²SCAN+rVV10", "starting_structure": "a calculated one from the Alexandria database"}, "values": {"band_gap_eV": 2.66, "gap_type": null, "least_direct_gap_eV": null}, "ground_state": {"method": "r²SCAN+rVV10", "program": "our DFT code", "energy_above_hull_meV_per_atom": 0, "band_gap_eV": 2.21, "magnetic_order_without_4f_moments": "none"}, "run_times": {"this_property": ["Our DFT code, HSE06 single point with band energies (16 atoms, 3×3×3 k-mesh, bands at 2 k-points): 2.9 min on 16 vCPUs (Intel Xeon)."]}}